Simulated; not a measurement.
{"formula": "LaPt2B", "space_group": "P6_222", "property": "barrier to an atom's migration", "of": {"atom": "Pt", "mechanism": "vacancy", "path": "the easiest"}, "method": {"name": "r²SCAN in a supercell, on paths from nudged elastic bands in the learned potential PET-MAD", "program": "The DFT code, with UPET 0.3.1 and ASE 3.30 for the paths", "known_error": "For vacancies in eight pure metals in our tests, plain r²SCAN missed measured barriers by 0.12 eV on average."}, "notes": ["The barrier is the least energy, above the lowest form of one isolated vacancy, at which the hops that were found join into an endless path. The energy to make the vacancy, its binding to other defects, and zero-point motion are left out.", "The supercell has 72 atoms and repeats every 9.6 Å, with the crystal's lattice held. The vacancy is neutral, since the crystal is a metal.", "The potential's own figures and the size corrections come from structures that the learned potential PET-MAD relaxed and DFT didn't. The potential was trained on r²SCAN.", "Only hops between Pt's own sites were tried, though in an alloy a path through another element's may be lower.", "Each energy has its own size correction, for the strain between the defect and its periodic copies, which the potential finds in a cell of 288 atoms.", "The search follows a limited number of forms and hops, and can miss a lower path.", "Fixed settings of the search for hops, unless a run says otherwise: BFGS relaxes the defect's forms to 0.015 eV/Å or for 150 steps, whichever comes first. Each hop is first relaxed halfway along, in up to 5 of the roomiest ways past the atoms in between. Only hops that may bear on a barrier, and a few more, get a band, by one of those ways. Another way gets one only if its middle lies below that band's top, so a lower way can be missed. A band starts with 5 to 9 images between its ends, and has springs of 1 eV/Å² and the improved tangent. FIRE moves it to 0.3 eV/Å or for 25 steps, and then, with its top image climbing and looser limits for the others, to 0.04 eV/Å or for 80 steps. A band that passes a resting place is split there. A top image that hasn't settled is then moved on its own, by BFGS. A hop is given up if its ends relax to other places, if over 0.12 eV/Å is left on its top image, or if an atom jumps over 2.2 Å between images. In a larger cell BFGS relaxes each form and saddle to 0.01 eV/Å or for 110 steps, with a saddle kept from moving along its unstable mode, or along its band if none is found. It counts as lost there if its fastest atom's distance to one of its 4 nearest neighbours changes by over 0.3 Å. Any band still running 120 minutes into the search is stopped, and so is any relaxation at 180 minutes.", "Fixed settings of the denser bands in PET-MAD: up to 12 hops that still have no saddle, and may decide the easiest path or the barrier that was asked for, get such bands from two starts, and keep the lower. Those have 7 to 35 images between their ends, whatever number the run has set, and springs of 5 eV/Å². FIRE moves them whole for up to 250 steps, and only then do their top images climb, by BFGS. They are given up 220 minutes into the search, and in this potential the search's other two limits on time are 180 minutes longer than usual.", "Fixed settings of DFT's correction of a hop: it takes up to 10 quasi-Newton steps, which start from the potential's force constants and move no atom over 0.2 Å. They end once the next is predicted to change the energy by under 0.02 eV, or 0.06 after the last that is allowed, and that change is added. A saddle whose first forces reach 0.15 eV/Å (rms) is also tested by a step off it, if any step is left.", "The values leave out spin–orbit coupling."], "values": {"barrier_eV": 1.13, "path_crosses_the_crystal": "along c", "hops_calculated_in_DFT": [{"between": "two Pt sites", "length_Å": 3.05, "direction": "along ⟨1 −1 2⟩", "saddle_above_the_lowest_form_eV": 1.13}], "neighbours_of_the_moving_atom": {"at_the_limiting_saddle": "1 B at 2.03 Å, 2 La at 2.79 Å and 2 Pt at 2.84 Å", "nearest_other_atom_there": "La at 3.43 Å", "nearest_B_there_had_they_not_moved": "1.82 Å", "nearest_B_when_it_is_on_its_lattice_site": "2 at 2.13 Å"}, "size_correction_in_the_barrier_eV": 0.04, "by_the_learned_potential_alone": {"barrier_eV": 0.86, "energies_along_the_limiting_hop_without_size_correction_eV": [0.0, 0.39, 0.76, 0.82, 0.79, 0.44, 0.0], "limiting_hop_bows_by_Å": 0.3}}, "structure": {"cell": {"a": 5.553, "c": 7.978}, "sites": [["La", "3c", 0.5, 0, 0], ["Pt", "6i", 0.1544, 0.3088, 0], ["B", "3d", 0.5, 0, 0.5]], "relaxed_in": "r²SCAN", "starting_structure": "a measured one from the Crystallography Open Database"}, "ground_state": {"method": "r²SCAN", "program": "dft", "energy_above_hull_meV_per_atom": 0, "magnetic_order": "none"}, "notes_on_the_results": {"notes": ["On the potential's vacancy and saddle, r²SCAN found forces of 0.09 eV/Å (rms). Relaxing them in r²SCAN moved atoms by up to 0.07 Å. That took 1 step for the vacancy and 1 step for the saddle.", "Of 5 candidate hops, the potential has a finished band for each. With no correction for the cell's size, it has the limiting hop's top at 0.82 eV. The lowest hops that this calculation left to the potential are one of 2.97 Å along ⟨1 −1 0⟩, with its top at 1.45 eV; one of 3.33 Å in the ab plane, at 2.20 eV; one of 3.70 Å, at 2.39 eV.", "Joining hops into one network in all three directions takes 2.25 eV, by a calculation that rests partly on structures which only the potential relaxed.", "In the supercell the potential has 0.82 eV for the saddle that limits its own easiest path, and on the same structures, with no atom moved, a second potential, PET-OMat, has 0.74 eV."]}, "run_times": {"this_property": ["The learned potential PET-MAD, relaxations and nudged elastic bands for a vacancy's hops, then single points of the smaller cell in PET-OMat (71 atoms, at least 5 paths, minima and saddles relaxed again with 287 atoms): 10 min on 16 vCPUs (AMD EPYC).", "The learned potential PET-MAD, finite-difference Hessian to precondition DFT's steps, 2 runs (71 atoms): 50 to 65 s each on 4 vCPUs (AMD EPYC).", "r²SCAN single point, 4 runs (71 atoms, 75 k-points): 3.4 to 5.1 min each on 16 vCPUs (AMD EPYC), summing to 17 min.", "Together these used 7.4 vCPU-hours."]}}